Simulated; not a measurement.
{"formula": "LaCoSeO6", "space_group": "P312", "property": "Raman spectrum", "method": {"name": "harmonic modes at Γ, from force constants and Born charges by perturbation theory in r²SCAN+U, and Raman tensors by perturbation theory in r²SCAN, with Placzek's formula for a powder's areas at 532 nm and 300 K, off resonance", "program": "The DFT code, with our own scripts for the modes, their symmetries and their areas", "known_error": "In our tests on 40 insulators, half of 110 measured Raman lines were met within 1.4%, and nine in ten within 7%; the line of largest area was the one that is measured strongest in 8 of 10 crystals (whose spectra we took from memory), and no efficiency was set against a measured one."}, "notes": ["Strongest means of largest area. Widths aren't calculated, and a narrow line may stand taller.", "Only a few kinds of bond are examined in naming a mode's motion, so it may also stretch others.", "Stability away from Γ wasn't calculated.", "The remaining notes are on the crystal's structure and ground state.", "In a compound of low-spin Fe, Co or Ni without moments, the gap in r²SCAN+U can be too wide as well as too narrow."], "caution": "Some of these results are doubtful; see the notes after them.", "values": {"lines_allowed_by_symmetry": 11, "strongest_line_cm-1": 738, "strongest_line_percent_of_area": 48, "strongest_line_efficiency_1e-9_per_cm_per_sr": 530, "total_efficiency_1e-9_per_cm_per_sr": 1100, "lines": [{"frequency_cm-1": 120, "symmetry": "E", "area_percent_of_strongest": 1, "kinetic_energy_and_motion": "La 62%, O 19%"}, {"frequency_cm-1": 262, "symmetry": "E", "area_percent_of_strongest": 8, "kinetic_energy_and_motion": "O 98%"}, {"frequency_cm-1": 376, "symmetry": "E", "area_percent_of_strongest": 2, "kinetic_energy_and_motion": "O 84%"}, {"frequency_cm-1": 379, "symmetry": "A1", "area_percent_of_strongest": "<1", "kinetic_energy_and_motion": "O 100%"}, {"frequency_cm-1": 416, "symmetry": "E", "area_percent_of_strongest": 13, "kinetic_energy_and_motion": "Se 53%, Co 38%"}, {"frequency_cm-1": 502, "symmetry": "E", "area_percent_of_strongest": 6, "kinetic_energy_and_motion": "O 71%, Co 21%; stretches Co–O"}, {"frequency_cm-1": 535, "symmetry": "E", "area_percent_of_strongest": 5, "kinetic_energy_and_motion": "O 98%; stretches Se–O"}, {"frequency_cm-1": 575, "symmetry": "E", "area_percent_of_strongest": 2, "kinetic_energy_and_motion": "O 97%"}, {"frequency_cm-1": 618, "symmetry": "A1", "area_percent_of_strongest": 38, "kinetic_energy_and_motion": "O 100%; stretches Co–O"}, {"frequency_cm-1": 697, "symmetry": "E", "area_percent_of_strongest": 30, "kinetic_energy_and_motion": "O 99%; stretches Se–O"}, {"frequency_cm-1": 738, "symmetry": "A1", "area_percent_of_strongest": 100, "kinetic_energy_and_motion": "O 100%"}], "optical_modes_by_where_symmetry_allows_them": {"Raman": "3A1", "infrared": "5A2", "Raman and infrared": "8E"}, "mean_electronic_permittivity": 4.49}, "structure": {"cell": {"a": 4.898, "c": 5.225}, "sites": [["La", "1a", 0, 0, 0], ["Co", "1d", "1/3", "2/3", 0.5], ["Se", "1f", "2/3", "1/3", 0.5], ["O", "6l", 0.383, 0.0144, 0.6968]], "relaxed_in": "r²SCAN+U (U = 2.3 eV on Co)", "starting_structure": "a guess, made by putting other elements into another crystal's structure, and relaxing or resizing it with learned potentials"}, "ground_state": {"method": "r²SCAN+U", "program": "dft", "energy_above_hull_meV_per_atom": 38, "magnetic_order": "none"}, "notes_on_the_results": {"notes": ["In the vibration at 738 cm⁻¹, with the largest move of an atom taken as 0.1 Å, the first-order changes of length include +0.08 Å for Se–O (1.80 Å long), +0.05 Å for Co–O (1.90 Å long) and −0.09 Å for La–O (2.43 Å long).", "With a least direct gap of only 2.26 eV in r²SCAN, the Raman strengths are rough, and in our test a gap of 1.2 eV gave ZnO the wrong strongest line. They grow fast as a gap narrows, so any error in the gap shows in them, and a laser of 2.33 eV that is near the real gap, or above it, gives other strengths, by resonance.", "Polar modes are given at their transverse frequencies, with only the Raman area that is scattered within about 15 cm⁻¹ of those. Their longitudinal and oblique waves scatter at other frequencies, up to 743 cm⁻¹, and are left out of the lines, the total and the shares."]}, "run_times": {"this_property": ["r²SCAN+U DFPT Γ-point phonons, permittivity and Born charges with their ground state (9 atoms, 150 k-points, further k-points of its own for the field's response): 19 s on 16 vCPUs (AMD EPYC).", "r²SCAN DFPT Raman tensors and χ⁽²⁾ with their ground state (9 atoms, 5×5×5 k-mesh, further k-points of its own for the field's response): 28 s on 16 vCPUs (AMD EPYC).", "r²SCAN single point, 2 runs (9 atoms): 7 s (96 k-points) and 11 s (448 k-points) on 4 vCPUs (AMD EPYC).", "r²SCAN single point with band energies, 2 runs (9 atoms, 448 k-points): 15 s (bands at 26 k-points) and 18 s (bands at 96 k-points) on 4 vCPUs (AMD EPYC).", "Together these used 16 vCPU-minutes."]}}